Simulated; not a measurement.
{"subject": "A step of wet etching: the Si–F bond of Si(OSiH₃)(OH)₂–F, attacked in water by H₃O⁺ (hydrolysis), with 3 further water molecules", "context": "The cluster is a free molecule that stands for one site of fluorinated SiO₂, with no lattice to hold it. The etchant is met in acid baths. Clusters and etchants are crossed systematically, so this needn't be a workable etch, and one step's rate isn't a film's etch rate.", "cluster_smiles": "O[Si:1](O)(O[SiH3])[F:2]", "etchant_smiles": "[OH3+:3]", "numbered_atoms": "1 is the centre, 2 leaves it, and 3 or an atom like it attacks. Protons on N, O, S and halogens are free to move, so the names are of the starting forms.", "total_charge": 1, "method": {"search": "A learned potential (OrbMol-v2), with a correction for the solvent that we fitted to DFT, searched at random for the complexes, intermediates and saddles, with protons passing directly or by way of the other molecules. It kept only paths on which the named etchant breaks the named bond, though a water may bind the centre too, and which leave the cluster's other bonds whole. So an attack by another of the molecules, on another bond or on a capping group may be faster. Most of that search ran on a quicker network that we taught to copy the potential, which then refined the lowest. All structures are closed shells, so no path by way of radicals, or of the solid's own electrons and holes, was searched.", "structures_and_vibrations": "B3LYP-D4 in PySCF, in a C-PCM continuum of water with SMD's radii (but at least 2 Å for metals), then converged the lowest candidates, followed each saddle downhill to both its ends by relaxations in short steps, and gave the vibrations, by differences of its forces. Its basis is def2-SVP on H to F, and def2-TZVP on heavier atoms without the main groups' f functions, with diffuse functions on N, chalcogens and halogens. Every structure, vibration and energy here is from DFT or beyond. ", "energies": "Final energies are single points by PySCF, in the def2-TZVPD basis with density fitting, in SMD's continuum of water at 25 °C, with SMD18's radii for Br and I and at least 2 Å for each metal. Elements past Kr have def2's scalar-relativistic core potentials, and there is no other relativity, no spin–orbit coupling and no counterpoise correction. The second continuum is C-PCM, with 1.2 times the van der Waals radii (1.32 Å for H, and at least 2.4 Å for metals) and no surface tensions. The values in a vacuum are on the same structures. There most ions with two or more negative charges don't bind their last electrons, which only the basis holds in. CCSD(T) is a composite estimate of its basis limit in a vacuum, with ωB97M-V's solvation energy added: Hartree–Fock in quadruple zeta, MP2's correlation extrapolated from triple and quadruple zeta (both by PySCF), and Psi4's DLPNO-CCSD(T) less its local MP2 in triple zeta, with its normal cut-offs, but for a tight one on pairs and looser ones on triples. The bases are jun-cc-pV(n+d)Z for H, B to F and Al to Cl, cc-pwCVnZ for the d block, and aug-cc-pwCVnZ less its highest diffuse shell for the heavier p block, with core potentials from Cu on. The d block's outer cores and the heavier p block's d shells are correlated, and other cores are frozen. On 14 small reactions of ours, the local approximation was 0.014 eV (0.6% of their mean size) from canonical CCSD(T) on average, and at most 0.04 eV (3%), and bound every complex a little too weakly.", "charges_and_bond_orders": "Charges, Wiberg's bond orders (both in intrinsic atomic orbitals) and frontier levels are ωB97M-V's in SMD. Atoms are numbered by their lines in that point's own structure, and angles are in degrees.", "free_energies": "A free energy adds to each method's energy the zero-point and thermal terms of a rigid rotor and harmonic oscillator, with Grimme's free-rotor entropy for soft modes, at 1 mol/L. Each state is the lowest arrangement that was found for it, with no symmetry number or entropy of conformers, so values are for one bond. Changes of conformer and of hydrogen bonds, the moves of protons away from an intermediate's centre or within the reactants' and products' complexes, and a metal's uptake of water are all taken to be fast.", "barriers_and_rates": "The barrier is the largest rise in free energy along the path, from the separate reactants, their complex, or any intermediate that is reached before that rise's top. B3LYP-D4, with estimated thermal terms, judges which minima off the path are so reached. But where such a minimum seemed deep enough to raise the barrier, and its way in lay within about 30 kJ/mol of that top, ωB97M-V at 25 °C settles it for all methods. Every method's barrier is along the path that is lowest by ωB97M-V, which needn't be its own lowest. Rates are Eyring's, with no tunnelling or recrossing. The continuum is that of pure water at 25 °C at every temperature, which is a rough stand-in for a hot or concentrated bath, and its own entropy is counted in the energy. Bringing molecules together costs a gas's entropy here, so a barrier from the separate reactants probably grows too fast with temperature, by roughly 15 kJ/mol in 100 K, and these rates give no reliable activation energy."}, "known_errors": "These calculations missed their check against measurements, in every method. On 31 measured rates of molecules in water, ωB97M-V's barriers are 13 kJ/mol (17%) off on average, which is over a hundredfold in rate. It orders 49 of 53 clearly different pairs of molecules' rates rightly, but its differences are about as far off as the measured ones are large. Against 19 etch rates of Si, Ge and their compounds, each taken as one site's barrier, it's 27 kJ/mol (30%) off, and orders only 16 of 21 clear pairs rightly, so it doesn't predict selectivities. Its 22 activation energies are 30 kJ/mol (51%) too low on average. No molecule tested an oxidation, fluoride's attack on Si, or any bond of Si or Ge but Si–O, and nothing tested HfO₂, ZrO₂, a low-k film or any III–V compound but AlN. H₃O⁺ has to stay beside the bond, and one of its own few waters attacks, so its barrier is probably higher than in a bath. Water's own path also runs in such a bath, so a barrier above water's doesn't mean that this etchant slows the step. In our own tests, three new searches in place of the one, with an earlier and less thorough way of following them up, moved 102 barriers by 4 kJ/mol (6%) on average, 13 of them by over 10, and by at most 26. Converging and vibrating the structures again in a triple-zeta basis on every atom moved 21 smaller cases' barriers by 1.2 kJ/mol (1.4%) on average, and by at most 4. The forces leave out the grid's response. Adding it, on a finer grid, moved 34 structures' free energies by 0.3 kJ/mol on average (0.4% of a typical barrier), and by at most 3.", "separate_reactants": {"about": "The zero of every level is the cluster alone at 1 mol/L, and the etchant together with its waters at 1 mol/L, each in the continuum.", "cluster": {"centre": "Si2", "centre's_charge": 2.03, "centre's_neighbours": [{"atoms": "Si2–F4", "group": "F, which leaves", "length_ang": 1.611, "bond_order": 0.62, "charge": -0.59, "hydrogen_bonds_accepted": 0}, {"atoms": "Si2–O1", "group": "OH", "length_ang": 1.622, "bond_order": 0.77, "charge": -0.91, "hydrogen_bonds_accepted": 0, "angle_from_the_leaving_atom": 108}, {"atoms": "Si2–O3", "group": "OH", "length_ang": 1.62, "bond_order": 0.77, "charge": -0.91, "hydrogen_bonds_accepted": 0, "angle_from_the_leaving_atom": 110}, {"atoms": "Si2–O5", "group": "O(Si)", "length_ang": 1.601, "bond_order": 0.75, "charge": -1.02, "hydrogen_bonds_accepted": 0, "angle_from_the_leaving_atom": 107}], "highest_filled_eV": -11.373, "lowest_empty_eV": 0.613, "imaginary_modes_counted_as_real_per_cm": ["38i"]}, "etchant_with_its_waters": {"molecules": "H₃O⁺ + 3 H₂O", "highest_filled_eV": -12.24, "imaginary_modes_counted_as_real_per_cm": ["30i"]}}, "mechanism": "associative: the centre takes a new group, and the bond breaks afterwards", "lowest_path_found": [{"point": "the reactants' complex", "molecules": "Si₂H₅O₃F + H₃O⁺ + 3 H₂O", "energy_without_thermal_terms_by_ωB97M-V_kJ_per_mol": -41.9, "centre": "Si2", "centre's_charge": 2.01, "centre's_neighbours": [{"atoms": "Si2–F6", "group": "F, which leaves", "length_ang": 1.606, "bond_order": 0.63, "charge": -0.58, "hydrogen_bonds_accepted": 0}, {"atoms": "Si2–O1", "group": "OH", "length_ang": 1.617, "bond_order": 0.79, "charge": -0.93, "hydrogen_bonds_accepted": 0, "angle_from_the_leaving_atom": 105}, {"atoms": "Si2–O3", "group": "OH", "length_ang": 1.628, "bond_order": 0.76, "charge": -0.91, "hydrogen_bonds_accepted": 1, "angle_from_the_leaving_atom": 109}, {"atoms": "Si2–O4", "group": "O(Si)", "length_ang": 1.609, "bond_order": 0.74, "charge": -1.02, "hydrogen_bonds_accepted": 0, "angle_from_the_leaving_atom": 107}]}, {"point": "saddle 1", "what": "Between the two ends of its descents, Si2–O7 forms.", "unstable_mode_per_cm": "151i", "that_mode_mostly_changes": ["Si2–O7"], "free_energy_at_25_C_kJ_per_mol": {"ωB97M-V": 65.0, "PBE0-D3(BJ)": 68.4, "r²SCAN-D4": 64.4, "LC-ωPBE-D3(BJ)": 71.3, "CCSD(T)": 71.1, "ωB97M-V in C-PCM": 75.6}, "energy_without_thermal_terms_by_ωB97M-V_kJ_per_mol": -12.7, "centre": "Si2", "centre's_charge": 1.97, "centre's_neighbours": [{"atoms": "Si2–F6", "group": "F, which leaves", "length_ang": 1.643, "bond_order": 0.57, "charge": -0.61, "hydrogen_bonds_accepted": 0}, {"atoms": "Si2–O1", "group": "OH", "length_ang": 1.633, "bond_order": 0.77, "charge": -0.9, "hydrogen_bonds_accepted": 0, "angle_from_the_leaving_atom": 97}, {"atoms": "Si2–O3", "group": "OH", "length_ang": 1.664, "bond_order": 0.68, "charge": -0.85, "hydrogen_bonds_accepted": 1, "angle_from_the_leaving_atom": 97}, {"atoms": "Si2–O4", "group": "O(Si)", "length_ang": 1.618, "bond_order": 0.72, "charge": -1.02, "hydrogen_bonds_accepted": 0, "angle_from_the_leaving_atom": 101}, {"atoms": "Si2–O7", "group": "OH₂", "length_ang": 2.285, "bond_order": 0.21, "charge": -0.73, "hydrogen_bonds_accepted": 0, "angle_from_the_leaving_atom": 178}]}, {"point": "intermediate 1", "what": "an adduct", "molecules": "Si₂H₇O₄F + H₃O⁺ + 2 H₂O", "free_energy_at_25_C_kJ_per_mol": {"ωB97M-V": 61.0, "PBE0-D3(BJ)": 61.5, "r²SCAN-D4": 58.8, "LC-ωPBE-D3(BJ)": 62.5, "CCSD(T)": 67.9, "ωB97M-V in C-PCM": 72.1}, "energy_without_thermal_terms_by_ωB97M-V_kJ_per_mol": -21.0, "centre": "Si2", "centre's_charge": 1.94, "centre's_neighbours": [{"atoms": "Si2–F6", "group": "F, which leaves", "length_ang": 1.689, "bond_order": 0.53, "charge": -0.63, "hydrogen_bonds_accepted": 0}, {"atoms": "Si2–O1", "group": "OH", "length_ang": 1.651, "bond_order": 0.75, "charge": -0.91, "hydrogen_bonds_accepted": 0, "angle_from_the_leaving_atom": 95}, {"atoms": "Si2–O3", "group": "OH", "length_ang": 1.682, "bond_order": 0.66, "charge": -0.86, "hydrogen_bonds_accepted": 1, "angle_from_the_leaving_atom": 94}, {"atoms": "Si2–O4", "group": "O(Si)", "length_ang": 1.642, "bond_order": 0.69, "charge": -1.02, "hydrogen_bonds_accepted": 0, "angle_from_the_leaving_atom": 96}, {"atoms": "Si2–O7", "group": "OH₂", "length_ang": 1.932, "bond_order": 0.36, "charge": -0.69, "hydrogen_bonds_accepted": 0, "angle_from_the_leaving_atom": 179}]}, {"point": "saddle 2", "what": "Between the two ends of its descents, H21 moves from O9 to O7.", "unstable_mode_per_cm": "408i", "that_mode_mostly_changes": ["O7–H21", "O9–H21"], "free_energy_at_25_C_kJ_per_mol": {"ωB97M-V": 87.9, "PBE0-D3(BJ)": 82.3, "r²SCAN-D4": 73.7, "LC-ωPBE-D3(BJ)": 86.2, "CCSD(T)": 98.2, "ωB97M-V in C-PCM": 101.5}, "energy_without_thermal_terms_by_ωB97M-V_kJ_per_mol": 7.9, "centre": "Si2", "centre's_charge": 1.94, "centre's_neighbours": [{"atoms": "Si2–F6", "group": "F, which leaves", "length_ang": 1.719, "bond_order": 0.5, "charge": -0.65, "hydrogen_bonds_accepted": 0}, {"atoms": "Si2–O1", "group": "OH", "length_ang": 1.696, "bond_order": 0.64, "charge": -0.83, "hydrogen_bonds_accepted": 1, "angle_from_the_leaving_atom": 90}, {"atoms": "Si2–O3", "group": "OH", "length_ang": 1.663, "bond_order": 0.73, "charge": -0.9, "hydrogen_bonds_accepted": 0, "angle_from_the_leaving_atom": 91}, {"atoms": "Si2–O4", "group": "O(Si)", "length_ang": 1.726, "bond_order": 0.56, "charge": -1.02, "hydrogen_bonds_accepted": 1, "angle_from_the_leaving_atom": 176}, {"atoms": "Si2–O9", "group": "OH₂", "length_ang": 1.736, "bond_order": 0.56, "charge": -0.75, "hydrogen_bonds_accepted": 0, "angle_from_the_leaving_atom": 87}], "other_changing_bonds": [{"atoms": "O7–H21", "length_ang": 1.229, "bond_order": 0.4}, {"atoms": "O9–H21", "length_ang": 1.186, "bond_order": 0.43}]}, {"point": "intermediate 2", "what": "an adduct", "molecules": "Si₂H₆O₄F⁻ + 2 H₃O⁺ + H₂O", "free_energy_at_25_C_kJ_per_mol": {"ωB97M-V": 82.7, "PBE0-D3(BJ)": 78.3, "r²SCAN-D4": 70.6, "LC-ωPBE-D3(BJ)": 80.1, "CCSD(T)": 94.0, "ωB97M-V in C-PCM": 96.0}, "energy_without_thermal_terms_by_ωB97M-V_kJ_per_mol": 5.0, "centre": "Si2", "centre's_charge": 1.93, "centre's_neighbours": [{"atoms": "Si2–F6", "group": "F, which leaves", "length_ang": 1.731, "bond_order": 0.49, "charge": -0.66, "hydrogen_bonds_accepted": 0}, {"atoms": "Si2–O1", "group": "OH", "length_ang": 1.713, "bond_order": 0.6, "charge": -0.81, "hydrogen_bonds_accepted": 1, "angle_from_the_leaving_atom": 88}, {"atoms": "Si2–O3", "group": "OH", "length_ang": 1.711, "bond_order": 0.6, "charge": -0.81, "hydrogen_bonds_accepted": 1, "angle_from_the_leaving_atom": 88}, {"atoms": "Si2–O4", "group": "O(Si)", "length_ang": 1.701, "bond_order": 0.58, "charge": -1.05, "hydrogen_bonds_accepted": 0, "angle_from_the_leaving_atom": 176}, {"atoms": "Si2–O9", "group": "OH", "length_ang": 1.67, "bond_order": 0.72, "charge": -0.91, "hydrogen_bonds_accepted": 0, "angle_from_the_leaving_atom": 91}]}, {"point": "saddle 3", "what": "Between the two ends of its descents, Si2–F6 breaks and H18 moves from O7 to F6.", "unstable_mode_per_cm": "223i", "that_mode_mostly_changes": ["Si2–F6", "F6–H18", "O7–H18"], "free_energy_at_25_C_kJ_per_mol": {"ωB97M-V": 101.4, "PBE0-D3(BJ)": 100.9, "r²SCAN-D4": 92.9, "LC-ωPBE-D3(BJ)": 103.2, "CCSD(T)": 112.6, "ωB97M-V in C-PCM": 114.0}, "energy_without_thermal_terms_by_ωB97M-V_kJ_per_mol": 35.1, "centre": "Si2", "centre's_charge": 1.93, "centre's_neighbours": [{"atoms": "Si2–F6", "group": "F, which leaves", "length_ang": 2.176, "bond_order": 0.21, "charge": -0.57, "hydrogen_bonds_accepted": 1}, {"atoms": "Si2–O1", "group": "OH", "length_ang": 1.677, "bond_order": 0.65, "charge": -0.83, "hydrogen_bonds_accepted": 1, "angle_from_the_leaving_atom": 79}, {"atoms": "Si2–O3", "group": "OH", "length_ang": 1.643, "bond_order": 0.75, "charge": -0.91, "hydrogen_bonds_accepted": 0, "angle_from_the_leaving_atom": 81}, {"atoms": "Si2–O4", "group": "O(Si)", "length_ang": 1.662, "bond_order": 0.66, "charge": -1.04, "hydrogen_bonds_accepted": 0, "angle_from_the_leaving_atom": 178}, {"atoms": "Si2–O8", "group": "OH", "length_ang": 1.648, "bond_order": 0.74, "charge": -0.91, "hydrogen_bonds_accepted": 0, "angle_from_the_leaving_atom": 80}], "other_changing_bonds": [{"atoms": "F6–H18", "length_ang": 1.17, "bond_order": 0.38}, {"atoms": "O7–H18", "length_ang": 1.177, "bond_order": 0.44}]}, {"point": "the products' complex", "molecules": "Si₂H₆O₄ + HF + H₃O⁺ + 2 H₂O", "energy_without_thermal_terms_by_ωB97M-V_kJ_per_mol": 1.8, "centre": "Si2", "centre's_charge": 1.98, "centre's_neighbours": [{"atoms": "Si2–F6", "group": "FH, which leaves", "length_ang": 4.625, "bond_order": 0, "charge": -0.56, "hydrogen_bonds_accepted": 1}, {"atoms": "Si2–O1", "group": "OH", "length_ang": 1.639, "bond_order": 0.73, "charge": -0.88, "hydrogen_bonds_accepted": 1}, {"atoms": "Si2–O3", "group": "OH", "length_ang": 1.632, "bond_order": 0.74, "charge": -0.88, "hydrogen_bonds_accepted": 1}, {"atoms": "Si2–O4", "group": "O(Si)", "length_ang": 1.605, "bond_order": 0.77, "charge": -1.01, "hydrogen_bonds_accepted": 0}, {"atoms": "Si2–O7", "group": "OH", "length_ang": 1.644, "bond_order": 0.71, "charge": -0.87, "hydrogen_bonds_accepted": 1}]}], "barrier": {"range_over_the_methods_kJ_per_mol": 21.1, "that_range_as_percent_of_ωB97M-V's_barrier": 21, "by_ωB97M-V_it_runs": "from the separate reactants to saddle 3", "its_parts_by_ωB97M-V_kJ_per_mol": {"energy_in_a_vacuum": 87.2, "the_continuum": -52.1, "zero_point_energy": 7.5, "thermal_enthalpy": -7.2, "minus_T_times_entropy": 66.0}, "the_same_rise_by_the_structures'_B3LYP-D4_kJ_per_mol": 103.6}, "rates": [{"celsius": 25, "barrier_by_ωB97M-V_kJ_per_mol": 101.4, "log10_of_the_rate_per_second_with_1_mol_per_L_of_etchant": {"ωB97M-V": -5.0, "PBE0-D3(BJ)": -4.9, "r²SCAN-D4": -3.5, "LC-ωPBE-D3(BJ)": -5.3, "CCSD(T)": -6.9, "ωB97M-V in C-PCM": -7.2}, "log10_of_the_dilute_rate_constant_from_the_separate_reactants_by_ωB97M-V_L_per_mol_s": -5.0}, {"celsius": 80, "barrier_by_ωB97M-V_kJ_per_mol": 113.2, "log10_of_the_rate_per_second_with_1_mol_per_L_of_etchant": {"ωB97M-V": -3.9, "PBE0-D3(BJ)": -3.8, "r²SCAN-D4": -2.6, "LC-ωPBE-D3(BJ)": -4.1, "CCSD(T)": -5.5, "ωB97M-V in C-PCM": -5.7}}, {"celsius": 160, "barrier_by_ωB97M-V_kJ_per_mol": 130.3, "log10_of_the_rate_per_second_with_1_mol_per_L_of_etchant": {"ωB97M-V": -2.8, "PBE0-D3(BJ)": -2.7, "r²SCAN-D4": -1.7, "LC-ωPBE-D3(BJ)": -3.0, "CCSD(T)": -4.1, "ωB97M-V in C-PCM": -4.3}}], "another_path": {"mechanism": "associative: the centre takes a new group, and the bond breaks afterwards", "points": ["the reactants' complex", "saddle 1", "intermediate 1", {"point": "saddle 4", "what": "Between the two ends of its descents, Si2–F6 breaks, H17 moves from O7 to O10 and H18 moves from O8 to F6.", "unstable_mode_per_cm": "176i", "that_mode_mostly_changes": ["Si2–F6", "F6–H18", "O8–H18"], "free_energy_at_25_C_kJ_per_mol": {"ωB97M-V": 103.5, "PBE0-D3(BJ)": 102.4, "r²SCAN-D4": 93.3, "LC-ωPBE-D3(BJ)": 104.1, "CCSD(T)": 115.6, "ωB97M-V in C-PCM": 113.7}, "energy_without_thermal_terms_by_ωB97M-V_kJ_per_mol": 36.6, "centre": "Si2", "centre's_charge": 1.92, "centre's_neighbours": [{"atoms": "Si2–F6", "group": "F, which leaves", "length_ang": 2.035, "bond_order": 0.27, "charge": -0.56, "hydrogen_bonds_accepted": 1}, {"atoms": "Si2–O1", "group": "OH", "length_ang": 1.656, "bond_order": 0.73, "charge": -0.91, "hydrogen_bonds_accepted": 0, "angle_from_the_leaving_atom": 82}, {"atoms": "Si2–O3", "group": "OH", "length_ang": 1.659, "bond_order": 0.71, "charge": -0.87, "hydrogen_bonds_accepted": 1, "angle_from_the_leaving_atom": 83}, {"atoms": "Si2–O4", "group": "O(Si)", "length_ang": 1.638, "bond_order": 0.71, "charge": -1.02, "hydrogen_bonds_accepted": 0, "angle_from_the_leaving_atom": 85}, {"atoms": "Si2–O7", "group": "OH", "length_ang": 1.72, "bond_order": 0.59, "charge": -0.85, "hydrogen_bonds_accepted": 1, "angle_from_the_leaving_atom": 177}], "other_changing_bonds": [{"atoms": "F6–H18", "length_ang": 1.243, "bond_order": 0.31}, {"atoms": "O7–H17", "length_ang": 1.436, "bond_order": 0.23}, {"atoms": "O8–H18", "length_ang": 1.119, "bond_order": 0.5}, {"atoms": "O10–H17", "length_ang": 1.057, "bond_order": 0.59}], "other_imaginary_modes_counted_as_real_per_cm": ["27i"]}, "the products' complex"], "barrier_at_25_C_kJ_per_mol": {"ωB97M-V": 103.5, "PBE0-D3(BJ)": 102.4, "r²SCAN-D4": 93.3, "LC-ωPBE-D3(BJ)": 104.1, "CCSD(T)": 115.6, "ωB97M-V in C-PCM": 113.7}}, "net_reaction": {"about": "That bond's reaction with the neutral reagent, between separate molecules in the continuum with no explicit water, each at 1 mol/L but for water, which is pure. Against eight measured equilibria, ωB97M-V's net reactions are 28 kJ/mol (109%) too favourable for the four in which HF replaces a borate's OH, and 6 (47%) off on average for the rest. Against the NBS tables (Wagman et al., J. Phys. Chem. Ref. Data 11, Suppl. 2, 1982), ωB97M-V in SMD hydrates a lone HF 14 kJ/mol (43%) too weakly, and a water 4 kJ/mol (16%) too strongly, which by itself makes the side with HF too high.", "smiles": "O + O[Si](O)(F)O[SiH3] >> F + O[Si](O)(O)O[SiH3]", "free_energy_at_25_C_kJ_per_mol": {"ωB97M-V": 33.0, "PBE0-D3(BJ)": 31.6, "r²SCAN-D4": 34.9, "LC-ωPBE-D3(BJ)": 31.8, "CCSD(T)": 34.0, "ωB97M-V in C-PCM": 30.7}, "energy_without_thermal_terms_by_ωB97M-V_kJ_per_mol": 41.0}, "other_saddles_or_held_points": {"about": "These are the structures' own B3LYP-D4 energies, with no thermal terms, above the reactants' complex. None is on the paths above.", "list": [{"between": ["the reactants' complex", "an adduct"], "is_a_saddle": true, "energy_kJ_per_mol": 53.9, "changing_bonds_ang": ["Si–O 2.05", "O–H 1.17", "O–H 1.25"]}, {"between": ["intermediate 1", "an adduct"], "is_a_saddle": true, "energy_kJ_per_mol": 70.3, "changing_bonds_ang": ["O–H 1.27", "O–H 1.12", "O–H 1.16", "O–H 1.31"]}, {"between": ["intermediate 2", "an adduct"], "is_a_saddle": true, "energy_kJ_per_mol": 100.2, "changing_bonds_ang": ["O–H 1.15", "O–H 1.27"]}]}, "starts_in_the_search": 8783, "series": ["Si–F, with OH or OSiH₃ on the centre, in which what changes is the number of OSiH₃ groups on the centre", "Si(OSiH₃)(OH)₂–F with each etchant"], "structures_ang": {"the separate cluster": ["O -0.941 -0.602 2.108", "Si -0.196 0.343 1.020", "O 1.367 0.497 1.417", "F -0.907 1.789 1.046", "O -0.298 -0.211 -0.478", "Si 0.208 -0.415 -2.037", "H -1.900 -0.738 2.070", "H 1.624 0.772 2.311", "H -0.472 0.583 -2.893", "H -0.159 -1.785 -2.459", "H 1.676 -0.231 -2.105"], "the reactants' complex": ["O 1.459 -0.747 1.411", "Si 1.909 -0.400 -0.103", "O 1.387 1.050 -0.625", "O 1.488 -1.506 -1.193", "Si 0.398 -2.564 -1.841", "F 3.514 -0.384 -0.059", "O -1.780 1.186 0.692", "O -1.219 -1.137 1.748", "O 0.298 2.692 1.263", "O -1.167 0.854 -1.749", "H 0.503 -0.913 1.601", "H 0.666 2.635 2.160", "H 0.002 -2.079 -3.182", "H 1.048 -3.889 -1.952", "H -0.789 -2.652 -0.957", "H -1.623 0.285 1.129", "H -1.037 1.796 1.002", "H -1.619 1.058 -0.327", "H -1.558 -1.309 2.642", "H 1.115 1.721 0.050", "H -1.522 -1.883 1.203", "H 0.198 3.641 1.080", "H -0.202 0.998 -1.634", "H -1.471 1.546 -2.357"], "saddle 1": ["O -2.874 0.390 -0.768", "Si -1.847 -0.279 0.311", "O -0.930 0.708 1.288", "O -1.209 -1.727 -0.026", "Si -0.703 -3.207 0.482", "F -2.983 -0.680 1.428", "O -0.306 0.364 -1.249", "O 1.526 1.437 1.012", "O 2.227 -0.631 -0.394", "O 0.876 2.974 -0.972", "H -2.494 0.673 -1.613", "H -1.274 0.830 2.188", "H -1.470 -3.633 1.677", "H -0.913 -4.168 -0.624", "H 0.740 -3.138 0.818", "H 1.402 2.141 0.289", "H 3.031 -0.580 -0.936", "H 0.537 -0.114 -1.101", "H 0.569 1.142 1.208", "H 1.936 0.638 0.536", "H 2.283 -1.478 0.080", "H 0.379 3.781 -0.758", "H 1.552 3.246 -1.615", "H -0.052 1.310 -1.259"], "intermediate 1": ["O -2.037 -1.321 -2.374", "Si -1.345 -0.653 -1.032", "O -1.290 1.020 -0.874", "O -0.361 -1.508 -0.034", "Si -0.412 -2.134 1.491", "F -2.723 -0.803 -0.068", "O 0.216 -0.485 -2.159", "O 2.473 0.311 -0.939", "O 0.728 1.768 2.643", "O 0.859 2.086 0.114", "H -2.972 -1.554 -2.268", "H -2.049 1.396 -0.398", "H 0.921 -2.716 1.769", "H -0.701 -1.064 2.478", "H -1.447 -3.190 1.593", "H -0.006 1.729 -0.287", "H 0.366 2.542 3.104", "H 1.079 -0.224 -1.731", "H 2.873 -0.338 -0.336", "H 3.194 0.622 -1.511", "H 0.134 1.034 2.874", "H 0.797 1.968 1.138", "H 1.582 1.469 -0.225", "H 0.121 0.045 -2.968"], "saddle 2": ["O -1.168 1.013 -1.295", "Si 0.001 1.559 -0.194", "O -0.364 2.641 1.015", "O -0.296 0.219 0.852", "Si -0.653 0.183 2.465", "F 0.404 2.834 -1.274", "O 2.480 -1.250 -0.129", "O -0.018 -2.236 -0.200", "O 1.624 0.989 -0.423", "O -1.640 -1.361 -1.945", "H -1.254 1.573 -2.083", "H -0.269 3.576 0.784", "H 0.406 0.821 3.282", "H -1.961 0.816 2.760", "H -0.732 -1.255 2.827", "H -0.168 -1.390 0.307", "H 3.087 -1.464 -0.858", "H 1.688 -1.842 -0.227", "H -1.030 -1.883 -1.296", "H -0.293 -2.964 0.381", "H 2.051 -0.107 -0.267", "H 2.168 1.487 -1.054", "H -1.500 -0.355 -1.673", "H -2.564 -1.606 -1.755"], "intermediate 2": ["O 0.694 -1.280 -1.434", "Si 1.531 -0.907 0.014", "O 0.789 -1.369 1.485", "O 0.730 0.590 0.105", "Si 0.957 2.141 -0.331", "F 2.243 -2.484 -0.055", "O -1.504 -0.360 -2.000", "O -1.331 -0.443 2.284", "O 3.043 -0.199 -0.033", "O -2.565 0.599 0.208", "H 0.843 -2.167 -1.796", "H 0.945 -2.282 1.773", "H -0.345 2.849 -0.212", "H 1.941 2.827 0.547", "H 1.428 2.259 -1.737", "H -1.405 0.370 -2.638", "H -1.925 0.024 -1.164", "H -0.514 -0.754 -1.757", "H -1.165 0.261 2.937", "H -0.371 -0.839 1.937", "H -1.815 -0.022 1.501", "H 3.776 -0.828 -0.099", "H -2.456 1.567 0.217", "H -3.525 0.448 0.247"], "saddle 3": ["O 0.792 0.624 0.351", "Si 0.651 -1.041 0.500", "O 0.399 -1.639 2.010", "O 2.250 -1.452 0.311", "Si 3.471 -2.188 1.125", "F -1.416 -0.423 0.783", "O -2.791 -0.091 -1.089", "O -0.047 -1.789 -0.791", "O -0.813 2.541 0.444", "O -2.195 2.441 -1.735", "H 1.700 0.936 0.206", "H -0.495 -1.528 2.366", "H 4.669 -2.177 0.251", "H 3.118 -3.592 1.451", "H 3.779 -1.464 2.384", "H -2.614 0.831 -1.429", "H -2.539 -0.707 -1.800", "H -2.091 -0.274 -0.161", "H -1.678 2.576 -2.548", "H 0.578 -2.297 -1.330", "H -0.156 1.723 0.416", "H -0.286 3.359 0.505", "H -1.344 2.568 -0.429", "H -2.942 3.061 -1.789"], "the products' complex": ["O 1.117 -1.553 -0.131", "Si 0.830 -0.145 0.656", "O 0.899 1.046 -0.457", "O 1.869 0.002 1.872", "Si 2.551 0.784 3.160", "F -2.556 -1.686 -2.092", "O -0.721 -0.035 1.188", "O -2.675 0.357 -0.546", "O -1.345 2.168 -1.673", "O -0.274 -2.302 -2.354", "H 1.455 -2.326 0.348", "H 1.669 1.104 -1.045", "H 3.030 2.116 2.723", "H 1.539 0.933 4.230", "H 3.684 -0.040 3.634", "H -1.536 -1.952 -2.213", "H -1.544 3.063 -1.355", "H -0.976 -0.438 2.033", "H -2.680 -0.440 -1.161", "H -2.022 0.146 0.188", "H -0.480 1.925 -1.271", "H -2.217 1.148 -1.060", "H 0.123 -1.840 -3.111", "H 0.258 -2.036 -1.560"], "saddle 4": ["O 1.024 -0.587 -1.165", "Si -0.082 -0.230 0.015", "O -0.255 1.347 0.501", "O -0.530 -1.449 1.012", "Si 0.056 -2.321 2.284", "F 1.594 -0.138 1.165", "O -1.514 -0.206 -0.936", "O 3.574 -1.117 0.327", "O -1.559 3.395 -0.737", "O -2.427 1.656 -2.313", "H 0.641 -0.703 -2.047", "H -1.083 2.728 -0.179", "H 0.234 -1.465 3.480", "H 1.340 -2.975 1.938", "H -0.954 -3.364 2.580", "H -1.947 -1.061 -1.080", "H -2.041 0.822 -1.790", "H 2.637 -0.658 0.733", "H 3.378 -1.396 -0.589", "H 0.476 1.682 1.042", "H 3.782 -1.927 0.829", "H -2.244 3.780 -0.167", "H -2.123 2.475 -1.728", "H -1.979 1.712 -3.176"]}, "run_times": ["search by a learned potential (OrbMol-v2) plus a model of solvation (24 atoms): 524 s on 32 vCPUs (AMD EPYC).", "convergence of saddles, with the descents to their ends, by B3LYP-D4 in C-PCM water, in PySCF, 8 runs (24 atoms): 416 to 985 s each on 8 vCPUs (AMD EPYC, Intel Xeon).", "relaxation of the lowest candidates by B3LYP-D4 in C-PCM water, in PySCF, 4 runs (24 atoms): 297 to 421 s each on 8 vCPUs (AMD EPYC).", "vibrations by B3LYP-D4 in C-PCM water, in PySCF, 8 runs (24 atoms): 468 to 697 s each on 16 vCPUs (AMD EPYC, Intel Xeon).", "def2-TZVPD single points in PySCF, in four functionals in SMD water, and in ωB97M-V also in C-PCM and a vacuum, 14 runs (2 to 24 atoms): 11 to 850 s each on 4 vCPUs (AMD EPYC, Intel Xeon).", "search by a learned potential (OrbMol-v2) plus a model of solvation, 3 runs (11 to 13 atoms): 74 to 310 s each on 16 vCPUs (AMD EPYC).", "relaxation of the lowest candidates by B3LYP-D4 in C-PCM water, in PySCF, 5 runs (2 to 13 atoms): 12 to 236 s each on 4 vCPUs (AMD EPYC).", "vibrations by B3LYP-D4 in C-PCM water, in PySCF, 5 runs (2 to 13 atoms): 7 to 245 s each on 4 vCPUs (AMD EPYC, Intel Xeon).", "search by a learned potential (OrbMol-v2) plus a model of solvation, 2 runs (2 to 3 atoms): 10 to 11 s each on 4 vCPUs (AMD EPYC)."]}